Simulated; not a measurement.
{"formula": "GdNiSi2", "space_group": "Cmcm", "property": "relaxed structure and formation energy", "method": {"name": "r²SCAN", "program": "dft", "known_error": "On alloys and other crystals with few anions or none in our tests, it missed measured formation enthalpies by 0.05 eV per atom and volumes by 1.5% on average."}, "notes": ["A learned potential took the relaxation's first steps, and DFT finished it. No distortion of lower symmetry was looked for, except any that an order of spins or orbitals brings, so the crystal may be unstable against one.", "The hull is built from a list of measured and predicted phases of these elements, in the same method. Most of those were relaxed by a learned potential and then loosely by DFT, which in a few left the potential's cell as it was.", "In our tests the cohesive energies of 22 transition metals missed by 0.4 eV per atom on average, and a compound carries its elements' errors in proportion.", "The states at the Fermi level are averaged over about 0.1 eV.", "A label such as Si1 counts that element's sites, in the structure's order.", "The formation energy is relative to ferromagnetic hcp Gd, ferromagnetic fcc Ni and diamond Si.", "Our list of phases has no other structure of this formula, so none was compared.", "r²SCAN can choose the wrong magnetic order in a metal."], "structure": {"cell": {"a": 4.035, "b": 16.329, "c": 3.978}, "sites": [["Gd", "4c", 0, 0.1064, 0.25], ["Ni", "4c", 0, 0.3208, 0.25], ["Si", "4c", 0, 0.4594, 0.25], ["Si", "4c", 0, 0.7502, 0.25]], "relaxed_in": "r²SCAN", "before_relaxation": {"source": "a calculated one from the Materials Project", "space_group": "Cmcm", "cell": {"a": 4.037, "b": 16.333, "c": 3.976}, "sites": [["Gd", "4c", 0, 0.1064, 0.25], ["Ni", "4c", 0, 0.3207, 0.25], ["Si", "4c", 0, 0.4594, 0.25], ["Si", "4c", 0, 0.7502, 0.25]]}}, "values": {"formation_energy_eV_per_atom": -0.849, "energy_above_hull_meV_per_atom": 0, "cohesive_energy_eV_per_atom": 5.35, "band_gap_eV": 0.0, "states_at_fermi_level_per_eV_per_atom": 0.35, "unenhanced_sommerfeld_coefficient_mJ_per_K2_per_mol_of_atoms": 0.82, "density_g_per_cm3": 6.9, "volume_Å3_per_atom": 16.38, "magnetic_order": "antiferromagnetic", "kind_of_order_is_decided_in_this_method": true, "net_moment_μB_per_formula_unit": 0.0, "dimensions_of_bonding": 3, "is_polar": false, "nearest_neighbours_Å": {"Ni–Si": 2.26, "Gd–Si": 3.03}, "neighbours": {"Gd": "10 Si at 3.03 to 3.14 Å and 4 Ni at 3.07 Å", "Ni": "5 Si (1 at 2.26, 2 at 2.30 and 2 at 2.32 Å) and 4 Gd at 3.07 Å", "Si1": "1 Ni at 2.26 Å, 2 Si at 2.39 Å and 6 Gd (4 at 3.03 and 2 at 3.14 Å)", "Si2": "4 Ni (2 at 2.30 and 2 at 2.32 Å), 4 Si at 2.83 Å and 4 Gd (2 at 3.07 and 2 at 3.10 Å)"}, "shortest_distances_of_other_pairs_Å": {"Ni–Ni": 3.66, "Gd–Gd": 3.98}, "lowest_mixture_of_other_formulas": [{"formula": "Gd2Ni3Si5", "space_group": "Ibam", "share_of_atoms": 0.625, "formation_energy_eV_per_atom": -0.788, "structure_is_by_analogy": true}, {"formula": "Gd2NiSi3", "space_group": "P6/mmm", "share_of_atoms": 0.375, "formation_energy_eV_per_atom": -0.862, "structure_is_by_analogy": true}], "energy_above_that_mixture_meV_per_atom": -33}, "measured": ["The measured magnetic order of its Gd atoms is antiferromagnetic, by magnetic measurements, on a polycrystal, at low temperature (Zhang et al., AIP Advances, 2018).", "The measured Néel temperature of its Gd atoms is 18 K, by magnetic measurements, on a polycrystal (Zhang et al., AIP Advances, 2018).", "A real order can be non-collinear, or repeat over a longer distance than any of the few arrangements that are calculated."], "notes_on_the_results": {"notes": ["The relaxed crystal is itself among the listed phases, one from the Materials Project, and the Materials Project or the COD lists a sample in its space group."]}, "run_times": {"relaxation_and_ground_state": ["r²SCAN single point, 4 runs (8 atoms, spin-polarised): from 15 s (64 k-points) to 2.2 min (360 k-points, light settings) on 4 vCPUs, summing to 5.7 min.", "r²SCAN single point, 8 runs (spin-polarised): from 16 s (16 atoms, 192 k-points, light settings) to 65 s (8 atoms, 672 k-points) on 16 vCPUs (AMD EPYC), summing to 5.5 min.", "r²SCAN relaxation (8 atoms, 270 k-points, spin-polarised, 6 steps): 78 s on 16 vCPUs (AMD EPYC).", "r²SCAN single point with band energies (8 atoms, 672 k-points, bands at 286 k-points, spin-polarised): 1.9 min on 16 vCPUs (AMD EPYC).", "Together these used 2.7 vCPU-hours."]}}